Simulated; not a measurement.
{"stack_from_the_bottom_up": "Ru(0001) | W-terminated W5Si3(110)", "subject": "The electrical resistance and the adhesion of a clean, sharp join of two conductors, as at the floor of a via in a chip's wiring.", "series": ["Sharp joins with Ru(0001) (what changes is the other conductor, and with it the match of the lattices)", "Sharp joins with W-terminated W5Si3(110) (what changes is the other conductor, and with it the match of the lattices)"], "method": {"structure": "Plane-wave PAW r²SCAN in our DFT code, at 0 K, with a smooth cutoff centred on 450 eV and no spin–orbit coupling. The slab has 149 atoms and 101 Å², with vacuum beyond it and a dipole correction. Its crystals share one plane lattice, at which each bulk was relaxed along the normal. Each lead's outer planes keep that bulk's spacing, and the upper ones move as one block. The rest was relaxed with 8 k-points in the plane and 0.2 eV of Gaussian smearing, with spin. The candidate forms were ranked without spin, and only the lowest few were tried with it.", "search": "The learned potentials PET-MAD-XS and PET-MAD proposed forms, in 1,485 relaxations and short anneals. Those varied each crystal's translation and twin, and the number of each lead's atoms at its face (by whole formula units), which come from or go to its bulk. The first, independent searches ended 0.03 and 0.54 J/m² over PET-MAD's lowest, and others went on from their forms, so a lower one may well exist. r²SCAN relaxed 5 forms, and the lowest that kept both leads' crystals whole is given. The faces, their terminations and orientation, and the repeat were chosen, and not searched. Each material's atoms were kept near their own face, so deeper mixing and reaction weren't tried.", "resistance": "Landauer transmission at zero bias between two semi-infinite perfect crystals, from plane-wave PAW DFT in our DFT code, in r²SCAN, PBEsol, LAK (the meta-GGA of Lebeda, Aschebrock and Kümmel) and PBEsol+SOC (with spin–orbit coupling), all on one structure. The junction's potential comes from a slab of 373 atoms, with about 15 Å or more of each crystal, k-points that span 38 Å or more, a Gaussian smearing of 0.1 eV and no search for lower electronic states. Each crystal's potential comes from a bulk run of its own. The plane waves fade out smoothly around 450 eV in r²SCAN, 360 eV in PBEsol, 570 eV in LAK and 360 eV in PBEsol+SOC. The conductance per area, G, is averaged over the electrons' energies at 300 K, with the atoms at rest, and is summed over 58 inequivalent k-points in r²SCAN, on a fixed mesh of 14×8. With G₁ and G₂ the perfect crystals' ballistic conductances, the specific resistance is 1/G − (1/G₁ + 1/G₂)/2, a formula that takes the arriving electrons' directions to be randomised. 1 fΩ m² is 10⁻¹⁵ Ω m².", "adhesion": "The work of adhesion parts two materials. A bare lead is left with a perfect, pure face, for which any atoms come from or go to its bulk. Each half keeps the stack's plane lattice, and was shaken and relaxed by r²SCAN, with no search for reconstructions. The energies are single points with 18 k-points and 0.15 eV of smearing, extrapolated to none, each with a search for lower electronic states, which tries other magnetic orders in r²SCAN only. PBEsol and RPBE use r²SCAN's structures, scaled evenly to their own mean volume of the two leads."}, "checks_and_errors": {"resistance": "This method missed its lab check. On sharp joins of 27 pairs of elemental metals, the main method differed from the resistances measured in cold, mostly sputtered multilayers by a factor of 1.8 on average, with 16 too high, and several off by over threefold. A magnet counted by a quarter of the sum of its two spins' resistances. Without the 4 pairs that mix most in those samples the mean factor was 1.6. Where two pairs' measurements differ by over 75%, it ordered them rightly 83% of the time. Through a layer of h-BN it was many orders of magnitude under the one measurement, whose transferred sheet may not have been in clean contact. We found no usable measurement for a conducting liner, a residue or a compound's join. As a second code, SIESTA with TBtrans repeated 88 of our smaller junctions in PBEsol, on the same structures and by the same formula. Of those, 53 had a liner or residue, and 81 were drawn at random. It gave no result on 2 more. It hadn't finished 2 more. Our DFT code's whole resistance differed from SIESTA's by a median 1.9%, and by at most 17%.", "adhesion": "Works of adhesion missed our lab check, on 12 similar pairs, nearly all with Cu. Clean cells at 0 K differed from the measurements, most of which were made hot, by 99% of their size on average (10 too high).", "our_tests_of_these_stacks": "In 12 stacks, longer leads with refined k-points moved the resistance by under 4%, but by 9% through graphene. In eight, denser k-points moved the work by under 1%. Relaxing 4 Å more of each lead moved the work by up to 3%, and the resistance by up to 4% in six joins and by 5, 9 and 21% through three crystalline films. In 12 joins drawn at random, a search of twice the effort from another seed found a form over 0.01 J/m² lower once, by 0.02 J/m². Another orientation can change both values far more. ", "limits": "A real join is often rough, mixed or contaminated. A small repeat has no widely spaced misfit dislocations, and fixes the crystals' orientation and strain."}, "layers_in_r²SCAN": {"lower Ru": {"crystal": "hcp", "surface_cells": 16, "principal_strains_in_the_plane_percent": [0.6, -0.8], "strain_along_the_normal_percent": 0.1}, "upper W5Si3": {"crystal": "W5Si3 type", "surface_cells": 3, "principal_strains_in_the_plane_percent": [0.9, -0.6], "strain_along_the_normal_percent": -0.1, "least_angle_between_its_closest_rows_and_those_of_the_crystal_below_deg": 9}, "atoms_added_to_the_lower_and_the_upper_lead's_perfect_face": [-7, -8]}, "resistance": {"by_method": {"r²SCAN": {"specific_resistance_fOhm_m2": 2.26, "conductance_per_fOhm_m2": 0.2775, "perfect_crystal's_ballistic_conductance_per_fOhm_m2": {"lower Ru": 1.69, "upper W5Si3": 0.476}, "percent_of_channels_reflected": {"lower Ru": 83.6, "upper W5Si3": 41.8}, "percent_that_must_reflect_for_want_of_a_channel_at_the_same_wavevector_of_this_cell": {"lower Ru": 72.0, "upper W5Si3": 0.0}, "change_in_the_resistance_on_every_other_k_point_percent": -0.2}, "PBEsol": {"specific_resistance_fOhm_m2": 2.24, "conductance_per_fOhm_m2": 0.2809, "perfect_crystal's_ballistic_conductance_per_fOhm_m2": {"lower Ru": 1.68, "upper W5Si3": 0.488}, "percent_of_channels_reflected": {"lower Ru": 83.2, "upper W5Si3": 42.4}, "percent_that_must_reflect_for_want_of_a_channel_at_the_same_wavevector_of_this_cell": {"lower Ru": 71.0, "upper W5Si3": 0.0}, "change_in_the_resistance_on_every_other_k_point_percent": -1.5}, "LAK": {"specific_resistance_fOhm_m2": 2.3, "conductance_per_fOhm_m2": 0.2735, "perfect_crystal's_ballistic_conductance_per_fOhm_m2": {"lower Ru": 1.7, "upper W5Si3": 0.469}, "percent_of_channels_reflected": {"lower Ru": 83.9, "upper W5Si3": 41.7}, "percent_that_must_reflect_for_want_of_a_channel_at_the_same_wavevector_of_this_cell": {"lower Ru": 72.0, "upper W5Si3": 0.0}, "change_in_the_resistance_on_every_other_k_point_percent": -0.7}, "PBEsol+SOC": {"specific_resistance_fOhm_m2": 2.3, "conductance_per_fOhm_m2": 0.2681, "perfect_crystal's_ballistic_conductance_per_fOhm_m2": {"lower Ru": 1.65, "upper W5Si3": 0.445}, "percent_of_channels_reflected": {"lower Ru": 83.8, "upper W5Si3": 39.8}, "percent_that_must_reflect_for_want_of_a_channel_at_the_same_wavevector_of_this_cell": {"lower Ru": 73.0, "upper W5Si3": 0.0}, "change_in_the_resistance_on_every_other_k_point_percent": 0.0}}, "range_across_methods_as_percent_of_their_mean": 3.0, "what_it_adds_to_a_via_of_10_by_10_nm_in_r²SCAN_ohm": 22.6, "specific_resistance_if_the_join_scattered_every_electron_at_random_from_r²SCAN's_leads_fOhm_m2": 1.35}, "adhesion": {"lower Ru | upper W5Si3": {"work_of_adhesion_J_m2": {"r²SCAN": 5.35, "PBEsol": 5.69, "RPBE": 4.66}, "work_functions_of_the_parted_faces_in_r²SCAN_eV": {"lower half": 4.96, "upper half": 4.64}}}, "other_low_forms": [{"r²SCAN_energy_over_the_given_form_J_m2": 0.013, "r²SCAN_specific_resistance_fOhm_m2": 2.24}], "with_copper_for_comparison": {"Cu(111) | Ru(0001)": {"specific_resistance_fOhm_m2": {"r²SCAN": 1.05, "PBEsol": 1.06, "LAK": 1.04}, "work_of_adhesion_J_m2": {"r²SCAN": 3.33, "PBEsol": 3.56, "RPBE": 2.57}}, "Cu(111) | W-terminated W5Si3(110)": {"specific_resistance_fOhm_m2": {"r²SCAN": 2.59, "PBEsol": 2.56, "LAK": 2.65, "PBEsol+SOC": 2.49}, "work_of_adhesion_J_m2": {"r²SCAN": 3.58, "PBEsol": 3.81, "RPBE": 2.86}}}, "bonds_and_charges_in_r²SCAN": {"lower Ru | upper W5Si3": {"spacing_of_the_two_first_layers_A": 0.16, "their_ranges_of_heights_A": [0.63, 0.25], "pairs_of_the_two_materials": {"Ru-Si": {"shortest_A": 2.3, "within_3.07_A": {"per_nm2": 14.8, "mean_A": 2.42}}, "Ru-W": {"shortest_A": 2.59, "within_3.48_A": {"per_nm2": 56.4, "mean_A": 2.76}}}, "atoms_at_the_interface": {"lower Ru": {"Ru": {"atoms": 9, "mean_bader_charge_e": -0.51, "mean_hirshfeld_moment_muB": 0.0}}, "upper W5Si3": {"W": {"atoms": 7, "mean_bader_charge_e": 0.61, "mean_hirshfeld_moment_muB": 0.0}}}}, "the leads' deeper relaxed planes": {"lower Ru": {"Ru": {"atoms": 32, "mean_bader_charge_e": -0.04, "mean_hirshfeld_moment_muB": 0.0}}, "upper W5Si3": {"Si": {"atoms": 15, "mean_bader_charge_e": -0.23, "mean_hirshfeld_moment_muB": 0.0}, "W": {"atoms": 18, "mean_bader_charge_e": 0.25, "mean_hirshfeld_moment_muB": 0.0}}}, "net_bader_charge_e_per_nm2": {"lower Ru": -5.9, "upper W5Si3": 5.9}}, "notes": ["The first layers of the lower Ru and the upper W5Si3 interlock, with mean heights under 0.5 Å apart, so that interface has one mixed layer.", "In LAK: a crystal's potential in the slab strays from its bulk's by over 0.15 eV somewhere, so the slab may be too short.", "r²SCAN found moments of up to 0.8 μB in the stack and 0.8 μB in the upper half, counting the slab's far faces.", "RPBE found moments of up to 0.4 μB in the stack and 0.3 μB in the upper half, counting the slab's far faces."], "structure": {"about": "The relaxed slab. Its first 32 atoms and its next 36 are perfect crystal, which the lower and the upper lead continue.", "cell_A": [[7.1953, 0.0, 0.0], [-2.1101, 14.0468, 0.0], [0.0, 0.0, 35.0]], "atoms_A": [["Ru", -0.002, 0.001, 8.632], ["Ru", 0.501, 2.635, 8.632], ["Ru", 1.005, 5.268, 8.632], ["Ru", 1.509, 7.902, 8.632], ["Ru", 2.013, 10.536, 8.632], ["Ru", 2.516, 13.17, 8.632], ["Ru", 5.13, 1.757, 8.632], ["Ru", 5.634, 4.39, 8.632], ["Ru", -1.057, 7.024, 8.632], ["Ru", -0.554, 9.658, 8.632], ["Ru", -0.05, 12.292, 8.632], ["Ru", 2.564, 0.879, 8.632], ["Ru", 3.068, 3.512, 8.632], ["Ru", 3.571, 6.146, 8.632], ["Ru", 4.075, 8.78, 8.632], ["Ru", 4.579, 11.414, 8.632], ["Ru", -1.588, 12.583, 6.5], ["Ru", 1.026, 1.17, 6.5], ["Ru", 1.53, 3.804, 6.5], ["Ru", 2.033, 6.437, 6.5], ["Ru", 2.537, 9.071, 6.5], ["Ru", 3.041, 11.705, 6.5], ["Ru", 5.655, 0.292, 6.5], ["Ru", 6.158, 2.926, 6.5], ["Ru", -0.533, 5.559, 6.5], ["Ru", -0.029, 8.193, 6.5], ["Ru", 0.474, 10.827, 6.5], ["Ru", 0.978, 13.461, 6.5], ["Ru", 3.592, 2.048, 6.5], ["Ru", 4.096, 4.682, 6.5], ["Ru", 4.6, 7.315, 6.5], ["Ru", 5.103, 9.949, 6.5], ["W", 2.3, 9.734, 21.505], ["W", 0.605, 5.052, 21.505], ["W", 6.105, 0.37, 21.505], ["W", 1.264, 12.77, 21.505], ["W", -0.431, 8.088, 21.505], ["W", 5.07, 3.406, 21.505], ["Si", 4.533, 8.911, 22.416], ["Si", 2.837, 4.229, 22.416], ["Si", -0.968, 13.593, 22.416], ["W", -0.537, 10.781, 22.523], ["W", 4.963, 6.099, 22.523], ["W", 3.268, 1.416, 22.523], ["W", 4.102, 11.723, 22.523], ["W", 2.407, 7.041, 22.523], ["W", 0.712, 2.359, 22.523], ["Si", 1.782, 11.252, 23.534], ["Si", 0.087, 6.57, 23.534], ["Si", 5.588, 1.888, 23.534], ["Si", 0.935, 8.911, 23.532], ["Si", 6.435, 4.229, 23.532], ["Si", 2.63, 13.593, 23.532], ["W", 3.254, 9.382, 24.543], ["W", 1.559, 4.7, 24.543], ["W", 7.06, 0.018, 24.543], ["W", 5.811, 8.44, 24.543], ["W", 4.116, 3.758, 24.543], ["W", 0.31, 13.122, 24.543], ["Si", 5.38, 11.252, 24.65], ["Si", 3.685, 6.57, 24.65], ["Si", 1.99, 1.888, 24.65], ["W", 0.417, 10.429, 25.561], ["W", 5.917, 5.747, 25.561], ["W", 4.222, 1.064, 25.561], ["W", 1.453, 7.393, 25.561], ["W", -0.242, 2.711, 25.561], ["W", 3.148, 12.076, 25.561], ["Ru", 0.047, -0.009, 12.859], ["Ru", 0.563, 2.613, 12.893], ["Ru", 1.004, 5.249, 12.907], ["Ru", 1.532, 7.893, 12.906], ["Ru", 2.016, 10.547, 12.901], ["Ru", 2.517, 13.156, 12.864], ["Ru", 5.121, 1.779, 12.832], ["Ru", 5.608, 4.383, 12.862], ["Ru", 6.082, 7.021, 12.819], ["Ru", -0.582, 9.68, 12.853], ["Ru", -0.083, 12.295, 12.957], ["Ru", 2.566, 0.88, 12.976], ["Ru", 3.053, 3.53, 12.974], ["Ru", 3.571, 6.133, 13.003], ["Ru", 4.089, 8.791, 12.951], ["Ru", 4.594, 11.398, 12.893], ["Ru", -1.584, 12.582, 10.756], ["Ru", 1.051, 1.164, 10.76], ["Ru", 1.545, 3.808, 10.769], ["Ru", 2.046, 6.431, 10.745], ["Ru", 2.538, 9.067, 10.767], ["Ru", 3.046, 11.696, 10.749], ["Ru", 5.659, 0.295, 10.746], ["Ru", 6.168, 2.928, 10.753], ["Ru", -0.539, 5.556, 10.742], ["Ru", -0.03, 8.204, 10.757], ["Ru", 0.478, 10.826, 10.754], ["Ru", 0.97, 13.462, 10.768], ["Ru", 3.589, 2.048, 10.741], ["Ru", 4.083, 4.689, 10.779], ["Ru", 4.566, 7.312, 10.772], ["Ru", 5.109, 9.948, 10.759], ["W", 1.018, 13.442, 15.032], ["W", 4.581, 7.316, 15.247], ["W", 1.551, 3.837, 15.197], ["W", -1.622, 12.532, 15.209], ["W", 4.096, 4.661, 15.266], ["W", 1.077, 1.152, 15.263], ["W", 2.56, 9.085, 15.018], ["Si", 2.807, 13.504, 16.841], ["Si", 0.787, 8.996, 16.847], ["Si", 6.43, 4.23, 16.854], ["Si", 1.793, 11.241, 16.882], ["Si", 0.181, 6.646, 16.819], ["Si", 5.504, 1.795, 16.813], ["W", 4.151, 11.626, 17.762], ["W", 2.535, 7.056, 17.676], ["W", 0.68, 2.36, 17.771], ["W", -0.567, 10.887, 17.76], ["W", 4.997, 6.099, 17.767], ["W", 3.144, 1.405, 17.674], ["Si", -0.999, 13.637, 17.569], ["Si", 4.551, 8.87, 17.577], ["Si", 2.829, 4.218, 17.651], ["W", 1.207, 12.848, 18.772], ["W", -0.452, 8.113, 18.825], ["W", 5.012, 3.366, 18.804], ["W", 2.357, 9.659, 18.778], ["W", 0.654, 5.081, 18.814], ["W", 6.124, 0.345, 18.836], ["Si", 3.224, 12.006, 20.131], ["Si", 1.576, 7.344, 20.12], ["Si", -0.154, 2.684, 20.148], ["Si", 0.342, 10.503, 20.132], ["Si", 5.825, 5.769, 20.15], ["Si", 4.097, 1.113, 20.121], ["W", 4.977, 10.063, 20.102], ["W", 3.275, 5.391, 20.098], ["W", 1.54, 0.713, 20.101], ["W", -1.412, 12.439, 20.104], ["W", 4.137, 7.741, 20.111], ["W", 2.398, 3.065, 20.11], ["Ru", 3.673, 2.038, 15.047], ["Ru", 0.399, 10.803, 15.039], ["Ru", -0.625, 5.596, 14.925], ["Ru", 6.239, 2.89, 14.927], ["Ru", 3.111, 11.728, 15.016], ["Ru", 5.116, 9.939, 15.472], ["Ru", 5.685, 0.331, 14.838], ["Ru", -0.083, 8.196, 14.859], ["Ru", 1.979, 6.472, 15.034]]}, "run_times": ["r²SCAN relaxation of a bulk crystal, in our DFT code (2 atoms): 7 s on 8 vCPUs (AMD EPYC).", "r²SCAN relaxation of a bulk crystal, in our DFT code (16 atoms): 33 s on 16 vCPUs (AMD EPYC).", "r²SCAN relaxation of the bulk crystals on their common plane lattice, in our DFT code (16 atoms): 278 s on 16 vCPUs (Intel Xeon).", "search for the stack's forms with the learned potentials PET-MAD-XS and PET-MAD, 6 runs (149 to 161 atoms): 811 to 1,833 s each on 16 vCPUs (AMD EPYC, Intel Xeon).", "r²SCAN relaxation of the stack, in our DFT code, 7 runs (148 to 149 atoms): 31 to 74 s each on one H100.", "r²SCAN single point of a strained bulk crystal, in our DFT code, 2 runs (2 to 16 atoms): 105 to 1,157 s each on 16 vCPUs (Intel Xeon).", "r²SCAN single point, in our DFT code, 5 runs (84 to 149 atoms): 84 to 209 s each on one H100.", "r²SCAN relaxation of one of the parted halves, in our DFT code, 2 runs (80 to 84 atoms): 370 to 385 s each on 16 vCPUs (Intel Xeon).", "r²SCAN single point, in our DFT code, 2 runs (80 to 84 atoms): 1,985 to 4,193 s each on 16 vCPUs (Intel Xeon).", "PBEsol relaxation of a bulk crystal, in our DFT code (2 atoms): 10 s on 8 vCPUs (AMD EPYC).", "PBEsol relaxation of a bulk crystal, in our DFT code (16 atoms): 47 s on 16 vCPUs (Intel Xeon 6975P-C).", "PBEsol single point, in our DFT code (80 atoms): 461 s on 16 vCPUs (AMD EPYC).", "RPBE relaxation of a bulk crystal, in our DFT code (2 atoms): 7 s on 8 vCPUs (AMD EPYC).", "RPBE relaxation of a bulk crystal, in our DFT code (16 atoms): 50 s on 16 vCPUs (Intel Xeon 6975P-C).", "RPBE single point, in our DFT code (80 atoms): 545 s on 16 vCPUs (AMD EPYC).", "r²SCAN relaxation of one of the parted halves, in our DFT code (84 atoms): 15 s on one H100.", "PBEsol single point, in our DFT code (84 atoms): 184 s on 32 vCPUs (AMD EPYC).", "RPBE single point, in our DFT code (84 atoms): 261 s on 32 vCPUs (Intel Xeon).", "PBEsol single point, in our DFT code (149 atoms): 30 s on one H100.", "RPBE single point, in our DFT code (149 atoms): 36 s on one H100.", "PBEsol single point of a strained bulk crystal, in our DFT code, 2 runs (2 to 16 atoms): 26 to 186 s each on 16 vCPUs (Intel Xeon).", "RPBE single point of a strained bulk crystal, in our DFT code, 2 runs (2 to 16 atoms): 27 to 221 s each on 16 vCPUs (Intel Xeon).", "r²SCAN transmission in our DFT code, 2 runs (373 atoms): 452 to 473 s each on one H100.", "PBEsol transmission in our DFT code (373 atoms): 273 s on one H100.", "LAK transmission in our DFT code (373 atoms): 412 s on one H100.", "transmission in our DFT code, with no result as it ran out of memory: 223 s on one H100.", "PBEsol+SOC transmission in our DFT code, in which at least one calculation stopped for want of memory: 8 s on 32 vCPUs (AMD EPYC).", "PBEsol+SOC transmission in our DFT code (373 atoms): 2,046 s on one H100."]}